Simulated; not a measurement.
{"title": "First ligand exchange, on hydroxylated α-Al₂O₃(0001), with 15.3 bridging OH per nm²: GeH₄ binds at O–H and loses H as H₂", "sort": "first ligand exchange", "process": "Steps of this sort occur in a precursor's half-cycle of atomic layer deposition. These molecules and this surface are one of many combinations that were calculated for comparison, and need not be a working process.", "equation": "O–H* + GeH₄ → O–GeH₃* + H₂", "notation": "A star marks what is bound to the surface.", "surface": "hydroxylated α-Al₂O₃(0001), with 15.3 bridging OH per nm²", "molecules": ["GeH₄, germane", "H₂, hydrogen"], "series": [{"series": "on several surfaces: GeH₄ binds at X–H and loses H as H₂", "what_changes": "the surface", "here": "hydroxylated α-Al₂O₃(0001), with 15.3 bridging OH per nm²"}, {"series": "on hydroxylated α-Al₂O₃(0001), with 15.3 bridging OH per nm²: MH₄ binds at O–H and loses H as H₂", "what_changes": "the central atom M", "here": "Ge"}, {"series": "on hydroxylated α-Al₂O₃(0001), with 15.3 bridging OH per nm²: GeL₄ binds at O–H and loses L as HL", "what_changes": "the ligand L", "here": "H"}], "method": {"slab": "The slab was cut from the bulk crystal, with 4 Al–O₃–Al layers, of which the lowest is held. Each outer Al was replaced by three H. Its back is bare and relaxed. The cell has r²SCAN+rVV10's own lattice constants. For this record DFT relaxed all but the 35 held atoms of the slab's 154 (Al₄₉H₂₁O₈₄), in a periodic cell of 12.58 by 12.58 Å at 120° (1.37 nm²) that is 27.5 Å high. Any DFT that went into making the slab beforehand, as for its lattice constants, was done in our DFT code, another plane-wave PAW code.", "dft": "Plane-wave PAW DFT in VASP 6.6.1, with a cutoff of 500 eV, the Γ point alone, Gaussian smearing of 0.01 eV and a dipole correction. Each gas is one molecule in a box, at the same cutoff. The PAW datasets are VASP's Al, Ge_d, H_GW and O_GW_new, whose projectors are applied in real space on slabs. Structures were converged on r²SCAN+rVV10's own forces, to 0.03 eV/Å unless a doubt says otherwise, by our optimiser, in which a learned potential only chooses the next point. Each energy is then a single point from a fresh start, with its total moment held at a whole number. Where a closed shell on a slab had orbitals that polarise easily, or a narrow gap, a start with opposed moments was tried too, and a triplet if that won, if the gap was narrow or, in r²SCAN+rVV10, if one atom had filled and empty levels close together. A molecule with a small gap was tried at other total moments. Other methods began from r²SCAN+rVV10's moments, and on a slab kept an open shell's total. The lowest state is given, and that search can miss a lower one. The values in HSE06-D3(BJ), rev-vdW-DF2 and RPBE are such single points on r²SCAN+rVV10's structures, and not those methods' own minima or saddles. RPBE has no dispersion term, so can put a state that dispersion binds, as it does a large adsorbed molecule, far too high. Short launches in RPBE start each run, seed its spins, and print the charges of r²SCAN+rVV10's orbitals, which they then hold still. Their energies and forces, of which VASP can warn, aren't used.", "search": "Paths were searched with the potential PET-MAD (PET-MAD-S 1.6, learned from r²SCAN without spin), with D3(BJ) added. From 18 choices of reacting atoms it relaxed 237 poses with the bonds half made, tried to climb from 34 of them to saddles, and drove the bonds from 20 other starts, and found 48 paths, repeats included. The choices were of these sorts: at an OH bonded to two Al, with that group's own hydrogen; at an OH bonded to two Al, with the proton of a neighbour, an OH bonded to two Al. A second learned potential made 153 further searches for saddles and relaxed 200 poses of the adsorbed gas. 10 of the lowest paths were then tried in DFT. The record gives one that runs downhill from the gas if there is one, and otherwise the lowest, preferring those without side reactions. Each saddle has a negative curvature in DFT, and was followed down on both sides. A lower path, or another reaction altogether, may exist. Any barrier between the gas and the path's start wasn't searched for in DFT.", "zero_point_terms": "They are harmonic, from the vibrations of 13 atoms at and around the reacting bonds, with all the others held. Each is for r²SCAN+rVV10's own states, and needn't suit a method whose value is between others. DFT's are from central differences of 0.03 Å, which soften the turning of an X–H, so that a free H₂'s or HF's reads up to about 200i cm⁻¹. "}, "known_errors": ["This sort of step missed our check against measurements. Against 4 measured apparent activation energies, of silanes with silica's OH and of water with Al–CH₃, with zero-point terms added, r²SCAN+rVV10 was off by 0.27 eV on average (31% of their mean size), and too low in 2. On the same structures the error was 0.26 eV (30%) in HSE06-D3(BJ), 0.28 eV (33%) in rev-vdW-DF2, 0.48 eV (56%) in RPBE. Of 5 differences over 0.3 eV between those cases, r²SCAN+rVV10 had the right sign in 3, and was off by 0.45 eV (55%) on average. One reference was measured in supercritical CO₂, and one is our slope through two measured rates. No barrier of a metal precursor, or on a nitride, was checked. As a rough test of energies, one molecule's ligand exchanges in r²SCAN+rVV10 released this share of a whole cycle's measured heat, which includes the film's condensation: 72% for Al₂O₃. These checks, and any counts of repeated searches, are from calculations in our DFT code, another code. On our DFT code's structures for 81 cases, VASP's barriers and energies differed from that code's by a mean 0.016 eV in r²SCAN+rVV10 (1.4% of their mean size), by 0.009 eV or less in HSE06-D3(BJ) and RPBE (under 1%), and by 0.031 eV in rev-vdW-DF2 (3%). In the 38 quickest of 64 cases that were repeated whole, r²SCAN+rVV10's values differed by a median 0.013 eV (1%). But three of those searches ended with another path or site, and had values up to fourfold, or 1.5 eV, apart.", "In 97 random steps of this kind, searched with one potential, a second search with twice the tries found a path more than 0.1 eV lower, or one with no barrier, in 16, where barriers averaged 0.9 eV. Three slower ones hadn't ended, and neither search can find a mechanism that wasn't among its routes.", "In our DFT code, a finer k-mesh moved barriers and reaction energies by under 0.01 eV on average (under 1%), and by 0.17 eV at most.", "Energies are electronic ones, extrapolated to no smearing, with no zero-point, thermal or entropy terms and no spin–orbit coupling. They hold for this slab and coverage, and the slab's size wasn't varied for this case."], "reacting_bonds": {"site_and_mechanism": "at an OH bonded to two Al, with the proton of a neighbour, an OH bonded to two Al", "bonds_to_form": ["H144–H157", "Ge155–O128"], "bonds_to_break": ["O124–H144", "Ge155–H157"], "pairs_that_the_search_drew_together": ["H151–O124"], "bonds_free_to_break_or_stay": ["O128–H151"]}, "outcome": "One saddle was found on the path.", "values": [{"quantity": "barrier", "definition": "The energy of the saddle less that of the path's start.", "eV": {"r²SCAN+rVV10": 2.05, "HSE06-D3(BJ)": 2.08, "rev-vdW-DF2": 2.0, "RPBE": 2.39}, "agreement": "The slab's 3 methods with dispersion span 0.08 eV, or 4% of r²SCAN+rVV10's value.", "zero_point_term_to_add_eV": {"r²SCAN+rVV10": -0.06}}, {"quantity": "saddle's energy from the gas", "definition": "The energy of the saddle less that of the reactants apart. It's negative where the saddle lies below the gas's level.", "eV": {"r²SCAN+rVV10": 1.77, "HSE06-D3(BJ)": 1.72, "rev-vdW-DF2": 1.75, "RPBE": 2.51}, "agreement": "The slab's 3 methods with dispersion agree on the sign, and span 0.05 eV, or 3% of r²SCAN+rVV10's value. RPBE, without dispersion, has the same sign as r²SCAN+rVV10.", "zero_point_term_to_add_eV": {"r²SCAN+rVV10": -0.03}}, {"quantity": "reverse barrier", "definition": "The energy of the saddle less that of the path's end.", "eV": {"r²SCAN+rVV10": 1.83, "HSE06-D3(BJ)": 1.81, "rev-vdW-DF2": 1.77, "RPBE": 1.86}, "agreement": "The slab's 3 methods with dispersion span 0.06 eV, or 3% of r²SCAN+rVV10's value.", "zero_point_term_to_add_eV": {"r²SCAN+rVV10": 0.06}}, {"quantity": "largest rise", "definition": "Each method's own largest rise from one state to a later one, between the reactants and the products, among the states that it calculated. In r²SCAN+rVV10 it's from the path's start to the saddle.", "eV": {"r²SCAN+rVV10": 2.05, "HSE06-D3(BJ)": 2.08, "rev-vdW-DF2": 2.0, "RPBE": 2.51}, "agreement": "The slab's 3 methods with dispersion span 0.08 eV, or 4% of r²SCAN+rVV10's value.", "zero_point_term_to_add_eV": {"r²SCAN+rVV10": -0.06}}, {"quantity": "adsorption energy", "definition": "The energy of the path's start less that of the reactants apart. It's negative where the gas binds, before it reacts. Only places near the reacting sites were searched.", "eV": {"r²SCAN+rVV10": -0.28, "HSE06-D3(BJ)": -0.35, "rev-vdW-DF2": -0.25, "RPBE": 0.13}, "agreement": "The slab's 3 methods with dispersion agree on the sign, and span 0.10 eV, or 36% of r²SCAN+rVV10's value. RPBE, without dispersion, has the opposite sign to r²SCAN+rVV10.", "zero_point_term_to_add_eV": {"r²SCAN+rVV10": 0.03}}, {"quantity": "reaction energy", "definition": "The energy of the products apart less that of the reactants apart. It's negative where the step releases energy. The surface after was relaxed from this path's end, and may not be in its lowest form.", "eV": {"r²SCAN+rVV10": 0.04, "HSE06-D3(BJ)": 0.03, "rev-vdW-DF2": 0.06, "RPBE": 0.62}, "agreement": "The slab's 3 methods with dispersion agree on the sign, and span 0.03 eV. RPBE, without dispersion, has the same sign as r²SCAN+rVV10.", "zero_point_term_to_add_eV": {"r²SCAN+rVV10": -0.16}}, {"quantity": "reaction energy to the lowest product found", "definition": "The same equation's energy, to the lowest product of a separate search over sites and conformers, which a learned potential proposed and DFT relaxed. No path to that product was calculated. This case's series take this value. Its route or site, before it relaxed: at an OH bonded to two Al, with that group's own hydrogen. In it O114 is bonded to Ge155, Al110 and Al100; Ge155 is bonded to H157, H159, H158 and O114.", "eV": {"r²SCAN+rVV10": -0.18, "HSE06-D3(BJ)": -0.19, "rev-vdW-DF2": -0.17, "RPBE": 0.37}, "agreement": "The slab's 3 methods with dispersion agree on the sign, and span 0.02 eV, or 11% of r²SCAN+rVV10's value. RPBE, without dispersion, has the opposite sign to r²SCAN+rVV10."}, {"quantity": "reaction energy before anything leaves", "definition": "The energy of the path's end less that of the reactants apart.", "eV": {"r²SCAN+rVV10": -0.06, "HSE06-D3(BJ)": -0.09, "rev-vdW-DF2": -0.02, "RPBE": 0.65}, "agreement": "The slab's 3 methods with dispersion agree on the sign, and span 0.07 eV. RPBE, without dispersion, has the opposite sign to r²SCAN+rVV10.", "zero_point_term_to_add_eV": {"r²SCAN+rVV10": -0.09}}, {"quantity": "desorption energy of what leaves", "definition": "The energy of the products apart less that of the path's end. It includes the surface's relaxation afterwards, and no barrier to it was searched for.", "eV": {"r²SCAN+rVV10": 0.09, "HSE06-D3(BJ)": 0.12, "rev-vdW-DF2": 0.09, "RPBE": -0.04}, "agreement": "The slab's 3 methods with dispersion agree on the sign, and span 0.03 eV. RPBE, without dispersion, has the opposite sign to r²SCAN+rVV10.", "zero_point_term_to_add_eV": {"r²SCAN+rVV10": -0.07}}], "rate_constants": {"about": "log₁₀ of rates in s⁻¹ over one saddle at one site, by harmonic transition-state theory. Each takes its method's energies, and r²SCAN+rVV10's quantum vibrations of the atoms that the zero-point terms cover, with those under 50 cm⁻¹ raised to that. The spread is that of the methods with dispersion. It isn't the whole error, since tunnelling, other paths, anharmonic motion and the other atoms' entropy are left out. None is given where a barrier is too low for the theory, or from a molecule that the method binds by under 3kT. They haven't been checked against measurements, and aren't rates of growth or etching.", "tables": [{"of": "From the gas over the saddle. It's for a free site and an ideal gas at 1 Torr, and holds while adsorbed molecules mostly desorb again. None is given where they would mostly fill the site.", "rates": [{"celsius": 100, "log10_per_second": {"r²SCAN+rVV10": -21.8, "HSE06-D3(BJ)": -21.1, "rev-vdW-DF2": -21.5, "RPBE": -31.8}, "spread_in_decades": 0.7}, {"celsius": 200, "log10_per_second": {"r²SCAN+rVV10": -16.8, "HSE06-D3(BJ)": -16.3, "rev-vdW-DF2": -16.5, "RPBE": -24.7}, "spread_in_decades": 0.5}, {"celsius": 300, "log10_per_second": {"r²SCAN+rVV10": -13.5, "HSE06-D3(BJ)": -13.1, "rev-vdW-DF2": -13.3, "RPBE": -20.0}, "spread_in_decades": 0.4}, {"celsius": 400, "log10_per_second": {"r²SCAN+rVV10": -11.2, "HSE06-D3(BJ)": -10.8, "rev-vdW-DF2": -11.0, "RPBE": -16.7}, "spread_in_decades": 0.4}]}, {"of": "From the path's start over the saddle. The molecule can desorb instead, so this doesn't rank gases by how readily they react.", "rates": [{"celsius": 100, "log10_per_second": {"r²SCAN+rVV10": -15.8, "HSE06-D3(BJ)": -16.1, "rev-vdW-DF2": -15.0, "RPBE": null}, "spread_in_decades": 1.1}, {"celsius": 200, "log10_per_second": {"r²SCAN+rVV10": -10.2, "HSE06-D3(BJ)": -10.5, "rev-vdW-DF2": -9.6, "RPBE": null}, "spread_in_decades": 0.9}, {"celsius": 300, "log10_per_second": {"r²SCAN+rVV10": -6.6, "HSE06-D3(BJ)": -6.8, "rev-vdW-DF2": -6.1, "RPBE": null}, "spread_in_decades": 0.7}, {"celsius": 400, "log10_per_second": {"r²SCAN+rVV10": -4.0, "HSE06-D3(BJ)": -4.2, "rev-vdW-DF2": -3.6, "RPBE": null}, "spread_in_decades": 0.6}]}]}, "notes": ["HSE06-D3(BJ)'s exact exchange is on VASP's coarser grid (PRECFOCK = Fast). "], "states": {"about": "All of these are r²SCAN+rVV10's, unless a key names another method. An atom's number is its place in the cell, and a bonded neighbour is any atom within about 1.3 times the sum of the covalent radii, which at a saddle can be a mere contact. Energies count from the surface before the step, with any arriving gas far away. An imaginary wavenumber is from DFT's curvature along a direction that the optimiser's model gave, so its size is roughly a lower limit. Stiff vibrations are the harmonic ones above 1300 cm⁻¹, of the atoms around the reacting bonds alone. A slab's gap and edges are those of the whole thin slab at its k-points, surface states and underside included, so they aren't the material's own. Where a molecule has no bound empty level, its LUMO is a state of its box. The dipole is the whole cell's, and is positive where its positive end is on top. Bader's charges are from VASP's smooth valence density, in basins that critic2 found, and in tests lay up to 0.23 e from those of our DFT code (about 6% of Si's, and 10% of H's). ", "in_order": [{"state": "the surface before the step", "is": "a minimum", "lengths_Å": {"O124–H144": 0.96, "H151–O124": 2.08, "O128–H151": 0.97}, "stiff_vibrations_per_cm": [3584, 3868], "bonded_neighbours_Å": {"O124": "H144 0.96, Al110 1.82, Al103 1.93", "O128": "H151 0.97, Al109 1.82, Al100 1.92", "H144": "O124 0.96", "H151": "O128 0.97"}, "bader_charges_e": {"O124": -1.47, "O128": -1.52, "H144": 0.64, "H151": 0.68}, "gap_eV": {"r²SCAN+rVV10": 4.97, "HSE06-D3(BJ)": 5.6}, "band_edges_from_the_vacuum_eV": {"r²SCAN+rVV10": {"highest_filled": -5.56, "lowest_empty": -0.6}, "HSE06-D3(BJ)": {"highest_filled": -6.36, "lowest_empty": -0.76}}, "dipole_e_Å": 0.85}, {"state": "the arriving gas", "is": "a molecule of GeH₄", "lengths_Å": {"Ge155–H157": 1.52}, "stiff_vibrations_per_cm": [2157, 2172, 2174, 2176], "bonded_neighbours_Å": {"Ge155": "H157 1.52, H158 1.52, H156 1.52, H159 1.52", "H157": "Ge155 1.52"}, "bader_charges_e": {"Ge155": 1.25, "H157": -0.31}, "homo_lumo_gap_eV": {"r²SCAN+rVV10": 8.41, "HSE06-D3(BJ)": 8.66}}, {"state": "the path's start", "is": "a minimum", "energy_eV": -0.28, "lengths_Å": {"H144–H157": 2.45, "Ge155–O128": 3.12, "O124–H144": 0.96, "Ge155–H157": 1.52, "H151–O124": 2.07, "O128–H151": 0.98}, "stiff_vibrations_per_cm": [2138, 2156, 2168, 2170, 3565, 3868], "bonded_neighbours_Å": {"O124": "H144 0.96, Al110 1.82, Al103 1.93", "O128": "H151 0.98, Al109 1.82, Al100 1.93", "H144": "O124 0.96", "H151": "O128 0.98", "Ge155": "H156 1.52, H159 1.52, H157 1.52, H158 1.53", "H157": "Ge155 1.52"}, "bader_charges_e": {"O124": -1.47, "O128": -1.52, "H144": 0.64, "H151": 0.68, "Ge155": 1.28, "H157": -0.32, "sum over the atoms from the gas": 0.01}, "gap_eV": {"r²SCAN+rVV10": 4.75, "HSE06-D3(BJ)": 5.45}, "dipole_e_Å": 0.81}, {"state": "the saddle", "is": "a saddle", "energy_eV": 1.77, "lengths_Å": {"H144–H157": 1.62, "Ge155–O128": 1.92, "O124–H144": 0.99, "Ge155–H157": 1.72, "H151–O124": 1.01, "O128–H151": 1.79}, "angles_deg": {"O124–H144–H157": 129, "Ge155–H157–H144": 120, "H157–Ge155–O128": 85, "H151–O128–Ge155": 97}, "imaginary_wavenumber_per_cm": 237, "stiff_vibrations_per_cm": [1392, 1669, 1707, 1968, 1979, 2932, 3278], "bonded_neighbours_Å": {"O124": "H144 0.99, H151 1.01, Al110 1.94, Al103 2.15", "O128": "Al109 1.83, Al100 1.95, Ge155 1.92", "H144": "O124 0.99", "H151": "O124 1.01", "Ge155": "H159 1.56, H158 1.56, H156 1.61, H157 1.72, O128 1.92", "H157": "Ge155 1.72"}, "bader_charges_e": {"O124": -1.45, "O128": -1.49, "H144": 0.67, "H151": 0.7, "Ge155": 1.57, "H157": -0.49}, "gap_eV": {"r²SCAN+rVV10": 3.93, "HSE06-D3(BJ)": 4.36}, "dipole_e_Å": 0.27}, {"state": "the path's end", "is": "a minimum", "energy_eV": -0.06, "lengths_Å": {"H144–H157": 0.75, "Ge155–O128": 1.76, "O124–H144": 3.43, "Ge155–H157": 3.84, "H151–O124": 0.97, "O128–H151": 2.24}, "stiff_vibrations_per_cm": [2064, 2110, 2169, 3663, 4278], "bonded_neighbours_Å": {"O124": "H151 0.97, Al110 1.81, Al103 1.90", "O128": "Ge155 1.76, Al109 1.82, Al100 1.95", "H144": "H157 0.75", "H151": "O124 0.97", "Ge155": "H158 1.52, H156 1.53, H159 1.54, O128 1.76", "H157": "H144 0.75"}, "bader_charges_e": {"O124": -1.51, "O128": -1.45, "H144": 0.05, "H151": 0.67, "Ge155": 1.61, "H157": -0.06}, "gap_eV": {"r²SCAN+rVV10": 4.95, "HSE06-D3(BJ)": 5.64}, "dipole_e_Å": 0.8}, {"state": "the surface after the step", "is": "a minimum", "lengths_Å": {"Ge155–O128": 1.76, "H151–O124": 0.97, "O128–H151": 2.24}, "stiff_vibrations_per_cm": [2059, 2112, 2161, 3654], "bonded_neighbours_Å": {"O124": "H151 0.97, Al110 1.81, Al103 1.90", "O128": "Ge155 1.76, Al109 1.82, Al100 1.95", "H151": "O124 0.97", "Ge155": "H158 1.52, H156 1.53, H159 1.54, O128 1.76"}, "bader_charges_e": {"O124": -1.52, "O128": -1.45, "H151": 0.67, "Ge155": 1.61}, "gap_eV": {"r²SCAN+rVV10": 4.87, "HSE06-D3(BJ)": 5.6}, "band_edges_from_the_vacuum_eV": {"r²SCAN+rVV10": {"highest_filled": -5.64, "lowest_empty": -0.76}, "HSE06-D3(BJ)": {"highest_filled": -6.38, "lowest_empty": -0.78}}, "dipole_e_Å": 0.8}, {"state": "the leaving gas", "is": "a molecule of H₂", "lengths_Å": {"H144–H157": 0.74}, "stiff_vibrations_per_cm": [4387], "bonded_neighbours_Å": {"H144": "H157 0.74", "H157": "H144 0.74"}, "bader_charges_e": {"H144": 0.0, "H157": 0.0}, "homo_lumo_gap_eV": {"r²SCAN+rVV10": 10.86, "HSE06-D3(BJ)": 11.46}}]}, "structures": {"about": "Positions in Å of the reacting groups and the atoms that hold them, with the vacuum along +z. The slab is periodic in its plane, so two bonded atoms may be printed a cell apart. The minima and saddles are r²SCAN+rVV10's.", "the path's start": "Al100 1.80 5.19 11.38; Al103 5.39 8.30 11.38; Al109 3.57 3.13 11.71; Al110 2.67 7.80 11.72; O124 4.22 7.32 12.56; O128 3.18 4.66 12.62; H144 4.39 7.56 13.47; H151 3.93 5.28 12.62; Ge155 3.34 4.72 15.74; H156 4.54 3.94 15.22; H157 3.36 6.14 15.18; H158 3.45 4.81 17.26; H159 2.05 4.01 15.37", "the saddle": "Al100 1.78 5.18 11.45; Al103 5.44 8.32 11.32; Al109 3.57 3.16 11.74; Al110 2.61 7.80 11.66; O124 4.17 7.17 12.61; O128 3.20 4.68 12.69; H144 3.99 7.23 13.59; H151 4.18 6.16 12.50; Ge155 3.24 4.63 14.61; H156 3.53 3.04 14.54; H157 3.00 6.33 14.51; H158 4.52 4.92 15.45; H159 1.91 4.50 15.39", "the path's end": "Al100 1.78 5.18 11.41; Al103 5.39 8.30 11.40; Al109 3.58 3.12 11.71; Al110 2.71 7.79 11.72; O124 4.24 7.38 12.59; O128 3.18 4.62 12.65; H144 1.91 8.32 14.93; H151 4.49 6.44 12.63; Ge155 3.29 4.70 14.41; H156 3.76 3.34 14.94; H157 1.62 7.97 15.52; H158 4.23 5.81 14.84; H159 1.88 4.97 14.99"}, "run_times": ["search for the step's paths with the learned potential PET-MAD and D3(BJ) (159 atoms): 4,774 s on 16 vCPUs (AMD EPYC).", "first guesses at the step's saddles with the learned potential PET-MAD and D3(BJ) (159 atoms): 439 s on 16 vCPUs (AMD EPYC).", "searches for saddles and their ends with a learned potential, and not DFT, 3 runs (159 atoms): 20 to 115 s each on one shared H100.", "turning groups about their bonds, with no energies: 3 s on 4 vCPUs (AMD EPYC).", "relaxations with a learned potential, and not DFT, 2 runs (157 to 159 atoms): 19 to 49 s each on one shared H100.", "checks of the proposed structures with the learned potential PET-MAD and D3(BJ), 2 runs (159 atoms): 33 to 228 s each on 8 vCPUs (AMD EPYC, Intel Xeon).", "r²SCAN+rVV10 relaxation in VASP, with the learned potential PET-MAD choosing the steps, 10 runs (154 to 159 atoms): 398 to 3,031 s each on 32 vCPUs (AMD EPYC, Intel Xeon).", "r²SCAN+rVV10 single point in VASP, after a rough start in RPBE, 13 runs (154 to 159 atoms): 345 to 1,039 s each on 32 vCPUs (AMD EPYC, Intel Xeon).", "r²SCAN+rVV10 relaxation of a molecule in VASP, with the learned potential PET-MAD choosing the steps, 2 runs (2 to 5 atoms): 59 to 114 s each on 8 vCPUs (AMD EPYC, Intel Xeon).", "r²SCAN+rVV10 single point of a molecule in VASP, after a rough start in RPBE, 2 runs (2 to 5 atoms): 74 to 123 s each on 8 vCPUs (Intel Xeon).", "r²SCAN+rVV10 search for saddles and their ends in VASP, with the learned potential PET-MAD choosing the steps (159 atoms): 9,915 s on 32 vCPUs (Intel Xeon).", "search for the lowest product with the learned potential PET-MAD and D3(BJ) (159 atoms): 476 s on 16 vCPUs (AMD EPYC).", "relaxations with the learned potential PET-MAD and D3(BJ) (157 atoms): 127 s on 16 vCPUs (Intel Xeon).", "rev-vdW-DF2 single point in VASP, after a rough start in RPBE, 6 runs (154 to 159 atoms): 317 to 367 s each on 16 vCPUs (AMD EPYC, Intel Xeon).", "RPBE single point in VASP, after a rough start in RPBE, 6 runs (154 to 159 atoms): 249 to 326 s each on 16 vCPUs (AMD EPYC).", "HSE06-D3(BJ) single point in VASP, after a rough start in RPBE, 6 runs (154 to 159 atoms): 552 to 905 s each on 32 vCPUs (AMD EPYC, Intel Xeon).", "rev-vdW-DF2 single point of a molecule in VASP, after a rough start in RPBE, 2 runs (2 to 5 atoms): 31 to 46 s each on 8 vCPUs (Intel Xeon).", "RPBE single point of a molecule in VASP, after a rough start in RPBE, 2 runs (2 to 5 atoms): 15 to 32 s each on 8 vCPUs (Intel Xeon).", "HSE06-D3(BJ) single point of a molecule in VASP, after a rough start in RPBE, 2 runs (2 to 5 atoms): 18 to 36 s each on 8 vCPUs (Intel Xeon).", "r²SCAN+rVV10 force constants by finite differences in VASP, 5 runs (154 to 159 atoms): 5,408 to 11,697 s each on 32 vCPUs (AMD EPYC, Intel Xeon).", "r²SCAN+rVV10 force constants by finite differences in VASP, 2 runs (2 to 5 atoms): 242 to 1,235 s each on 8 vCPUs (Intel Xeon)."]}